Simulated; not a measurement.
{"formula": "LaHfSbO6", "space_group": "P-31c", "property": "relaxed structure and formation energy", "method": {"name": "r²SCAN", "program": "dft", "known_error": "On oxides and halides in our tests, it missed measured formation enthalpies by 0.07 eV per atom and volumes by 1% on average. Its competing phases and elements may have used any of our builds. Put on one zero, their energies agreed within 0.13 meV per atom in nine of ten, but about one magnetic run in fifty ended in another state."}, "notes": ["A learned potential took the relaxation's first steps, and DFT finished it. No distortion of lower symmetry was looked for, except any that an order of spins or orbitals brings, so the crystal may be unstable against one.", "The values with spin–orbit coupling rest on a further run, with no atom moved. All the others leave it out.", "The hull is built from a list of measured and predicted phases of these elements, in the same method. Most of those were relaxed by a learned potential and then loosely by DFT, which in a few left the potential's cell as it was.", "In our tests the cohesive energies of 22 transition metals missed by 0.4 eV per atom on average, and a compound carries its elements' errors in proportion.", "Our list of phases has no other structure of this formula, so none was compared.", "The gap in r²SCAN is typically 20 to 30% too narrow, by our tests."], "structure": {"cell": {"a": 5.396, "c": 10.295}, "sites": [["La", "2b", 0, 0, 0], ["Hf", "2c", "1/3", "2/3", 0.25], ["Sb", "2d", "2/3", "1/3", 0.25], ["O", "12i", 0.0134, 0.3751, 0.6424]], "relaxed_in": "r²SCAN", "before_relaxation": {"source": "a calculated one from the Alexandria database", "space_group": "P-31c", "cell": {"a": 5.432, "c": 10.348}, "sites": [["La", "2b", 0, 0, 0], ["Hf", "2c", "1/3", "2/3", 0.25], ["Sb", "2d", "2/3", "1/3", 0.25], ["O", "12i", 0.0111, 0.3726, 0.6419]]}}, "values": {"formation_energy_eV_per_atom": -2.951, "energy_above_hull_meV_per_atom": 36, "cohesive_energy_eV_per_atom": 6.27, "band_gap_eV": 4.36, "gap_is_direct": false, "least_direct_gap_eV": 4.48, "density_g_per_cm3": 6.85, "volume_Å3_per_atom": 14.42, "magnetic_order": "none", "formation_energy_with_spin_orbit_eV_per_atom": -2.946, "band_gap_with_spin_orbit_eV": 4.36, "least_direct_gap_with_spin_orbit_eV": 4.46, "dimensions_of_bonding": 3, "is_polar": false, "nearest_neighbours_Å": {"Sb–O": 1.99, "Hf–O": 2.09, "La–O": 2.47}, "neighbours": {"La": "6 O at 2.47 Å [LaO₆ octahedron]", "Hf": "6 O at 2.09 Å [HfO₆ octahedron, angles 78 to 94°]", "Sb": "6 O at 1.99 Å [SbO₆ octahedron, angles 83 to 94°]", "O": "1 Sb at 1.99 Å, 1 Hf at 2.09 Å (Sb–O–Hf 100°) and 1 La at 2.47 Å"}, "shortest_distances_of_other_pairs_Å": {"Hf–Sb": 3.12}, "lowest_mixture_of_other_formulas": [{"formula": "LaSbO4", "space_group": "P2_1/c", "share_of_atoms": 0.667, "formation_energy_eV_per_atom": -2.58, "structure_is_from": "the Materials Project"}, {"formula": "HfO2", "space_group": "P2_1/c", "share_of_atoms": 0.333, "formation_energy_eV_per_atom": -3.802, "structure_is_from": "the Materials Project"}], "energy_above_that_mixture_meV_per_atom": 36}, "notes_on_the_results": {"notes": ["Through its 6 O, La shares corners with 6 Hf and 6 Sb. Through its 6 O, Hf shares edges with 3 Sb, and corners with 6 La. Through its 6 O, Sb shares edges with 3 Hf, and corners with 6 La.", "The formation energy is relative to double hcp La, hcp Hf, rhombohedral Sb and O₂ molecules.", "No moments survive from a start with parallel spins.", "The band gap is indirect, from M to Γ. The least direct gap lies at Γ."]}, "run_times": {"relaxation_and_ground_state": ["The learned potential PET-MAD, first guess at the structure, which DFT may not use (18 atoms): 18 s on 4 vCPUs (AMD EPYC).", "r²SCAN single point, 3 runs (18 atoms): from 7 s (32 k-points) to 15 s (196 k-points) on 4 vCPUs (AMD EPYC), summing to 33 s.", "r²SCAN relaxation (18 atoms, 48 k-points, 5 steps): 13 s on 4 vCPUs (AMD EPYC).", "r²SCAN single point with band energies, 2 runs (18 atoms, 48 k-points): 12 s (bands at 9 k-points) and 14 s (bands at 36 k-points) on 4 vCPUs (AMD EPYC).", "r²SCAN+SOC single point with band energies (18 atoms, 32 k-points, bands at 8 k-points): 7 s on 16 vCPUs (AMD EPYC).", "Together these used 7.9 vCPU-minutes."]}}